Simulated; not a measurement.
{"formula": "Li2H4TeO6", "space_group": "C2/c", "property": "relaxed structure and formation energy", "method": {"name": "r²SCAN+rVV10", "program": "dft", "known_error": "On layered crystals in our tests, it missed measured formation enthalpies by 0.08 eV per atom and volumes by 1.9% on average. Its competing phases and elements may have used any of our builds. Put on one zero, their energies agreed within 0.13 meV per atom in nine of ten, but about one magnetic run in fifty ended in another state."}, "notes": ["A learned potential took the relaxation's first steps, and DFT finished it. No distortion of lower symmetry was looked for, except any that an order of spins or orbitals brings, so the crystal may be unstable against one.", "The values with spin–orbit coupling rest on a further run, with no atom moved. All the others leave it out.", "The hull is built from a list of measured and predicted phases of these elements, in the same method. Most of those were relaxed by a learned potential and then loosely by DFT, which in a few left the potential's cell as it was.", "The formation energy leaves out zero-point energy, which matters with so much hydrogen.", "A label such as Li1 counts that element's sites, in the structure's order.", "The formation energy is relative to bcc Li, H₂ molecules, trigonal Te and O₂ molecules.", "Our list of phases has no other structure of this formula, so none was compared.", "The gap in r²SCAN+rVV10 is typically 20 to 30% too narrow, by our tests."], "structure": {"cell": {"a": 5.279, "b": 9.152, "c": 8.888, "beta": 94.55}, "sites": [["Li", "4e", 0, 0.1358, 0.25], ["Li", "4e", 0, 0.7937, 0.25], ["H", "8f", 0.0625, 0.3255, 0.0259], ["H", "8f", 0.2074, 0.0615, 0.5248], ["Te", "4e", 0, 0.4744, 0.25], ["O", "8f", 0.1316, 0.312, 0.132], ["O", "8f", 0.1404, 0.3843, 0.6297], ["O", "8f", 0.1722, 0.041, 0.6313]], "relaxed_in": "r²SCAN+rVV10", "before_relaxation": {"source": "a guess, made by putting other elements into another crystal's structure, and relaxing or resizing it with learned potentials", "space_group": "C2/c", "cell": {"a": 5.341, "b": 9.244, "c": 8.933, "beta": 94.32}, "sites": [["Li", "4e", 0, 0.1394, 0.25], ["Li", "4e", 0, 0.7969, 0.25], ["H", "8f", 0.0615, 0.3288, 0.0277], ["H", "8f", 0.213, 0.0604, 0.5258], ["Te", "4e", 0, 0.4777, 0.25], ["O", "8f", 0.1322, 0.316, 0.1326], ["O", "8f", 0.1403, 0.3822, 0.6293], ["O", "8f", 0.1757, 0.0379, 0.6309]]}}, "values": {"formation_energy_eV_per_atom": -1.435, "energy_above_hull_meV_per_atom": 0, "cohesive_energy_eV_per_atom": 3.91, "band_gap_eV": 3.87, "gap_is_direct": false, "least_direct_gap_eV": 3.94, "density_g_per_cm3": 3.75, "volume_Å3_per_atom": 8.23, "magnetic_order": "none", "formation_energy_with_spin_orbit_eV_per_atom": -1.43, "band_gap_with_spin_orbit_eV": 3.87, "least_direct_gap_with_spin_orbit_eV": 3.94, "dimensions_of_bonding": 2, "is_polar": false, "nearest_neighbours_Å": {"H–O": 0.99, "Te–O": 1.87, "Li–O": 2.07}, "neighbours": {"Li1 and Li2": "6 O at 2.07 to 2.17 Å [LiO₆ octahedron, angles 77 to 99°]", "H1": "1 O at 0.99 Å, facing 1 O at 1.76 Å (O–H···O 160°)", "H2": "1 O at 1.00 Å, facing 1 O at 1.72 Å (O–H···O 161°)", "Te": "6 O (2 at 1.87, 2 at 1.96 and 2 at 1.98 Å) [TeO₆ octahedron, angles 82 to 97°]", "O1 and O3": "1 H at 0.99 to 1.00 Å, 1 Te at 1.96 to 1.98 Å and 2 Li at 2.07 to 2.17 Å", "O2": "2 H at 1.72 and 1.76 Å (bonded to other atoms), 1 Te at 1.87 Å and 2 Li at 2.11 and 2.12 Å"}, "shortest_distances_of_other_pairs_Å": {"Li–Li": 3.01}, "lowest_mixture_of_other_formulas": [{"formula": "Li2TeO4", "space_group": "P4_122", "share_of_atoms": 0.538, "formation_energy_eV_per_atom": -1.727, "structure_is_from": "the Materials Project"}, {"formula": "H2O", "space_group": "R-3", "share_of_atoms": 0.462, "formation_energy_eV_per_atom": -1.067, "structure_is_from": "the Materials Project"}], "energy_above_that_mixture_meV_per_atom": -12}, "notes_on_the_results": {"notes": ["Through its 6 O, each Li shares edges with 3 Li and 3 Te. Through its 6 O, Te shares edges with 6 Li.", "The strongest bonds, judged by their lengths, form layers, and the shortest contact between those is H–O at 1.72 Å. Between atoms other than H it is O–O at 2.68 Å.", "The relaxed crystal is itself among the listed phases, one built by analogy with a form of Na₂H₄TeO₆.", "No moments survive from a start with parallel spins.", "The band gap is indirect, from a point near k = (0.15, 0.99, 0.24) to Γ. The least direct gap lies at Γ. Here k is in the reciprocal axes of the conventional cell."]}, "run_times": {"relaxation_and_ground_state": ["The learned potential PET-MAD, first guess at the structure, which DFT may not use (26 atoms): 9 s on 4 vCPUs (AMD EPYC).", "r²SCAN+rVV10 single point (26 atoms, 48 k-points, spin-polarised): 9 s on 16 vCPUs (Intel Xeon).", "r²SCAN+rVV10 single point (26 atoms, 30 k-points): 12 s on 4 vCPUs (Intel Xeon).", "r²SCAN+rVV10 relaxation, 2 runs (26 atoms): 9 s (180 k-points, 2 steps) and 13 s (48 k-points, 9 steps) on 16 vCPUs (Intel Xeon).", "r²SCAN+rVV10 single point with band energies, 3 runs (26 atoms, 48 k-points): from 6 s (bands at 37 k-points) to 11 s (bands at 115 k-points) on 16 vCPUs (Intel Xeon), summing to 23 s.", "r²SCAN+rVV10+SOC single point with band energies (26 atoms, 30 k-points, bands at 12 k-points): 10 s on 16 vCPUs (Intel Xeon).", "Together these used 18 vCPU-minutes."]}}